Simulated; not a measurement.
{"property": "core-level binding energies and their shifts (XPS)", "surface": "bare α-Al₂O₃(0001)", "species": "HCl (hydrogen chloride), after a reaction on the surface. It is split into Cl (bonded to the surface's Al) and H (bonded to the surface's O). Within the adsorbate 1 Cl–H bond opened.", "structure_from": "r²SCAN+rVV10 in our DFT code relaxed it, after a search with a learned potential. That search was for the whole adsorbate and met this product on the way, so other products may lie lower, and the barrier to it wasn't calculated. In that functional it lies at -2.25 eV from the clean slab and the free adsorbate.", "series": ["Core levels of the products of the adsorption of the hydrides of Si, P, S and Cl on bare α-Al₂O₃(0001), changing the element", "Core levels of the products of the adsorption of the hydrogen halides on bare α-Al₂O₃(0001), changing the halogen", "Core levels of the products of the adsorption of chlorinating gases on bare α-Al₂O₃(0001), changing the gas", "Core levels of the products of the adsorption of HCl on bare oxides, changing the oxide", "Core levels of the products of the adsorption of HCl on bare Al₂O₃, changing its form and face", "Core levels of the products of the adsorption of HCl on α-Al₂O₃(0001), changing how the surface is ended"], "slab": "The slab was cut from the bulk crystal, with 4 Al–O₃–Al layers, of which the lowest is held. Its back is bare and relaxed. Here its cell has 56 Al, 84 O, Cl and H in all, on 1.37 nm², which makes 0.73 of the added species per nm².", "definition": "A binding energy is the energy that takes one electron out of that atom's core shell, with the other electrons relaxed and the nuclei held, as in the main line of an X-ray photoelectron spectrum (XPS). It counts from the clean face's vacuum level, with the substrate's own lines held where they are on the clean face, as spectra are aligned in practice. A measured spectrum counts from the sample's Fermi level, and so lies several eV lower, so it's the distances between the lines here, the substrate's included, that compare with one. A shift is this line less the other, so that a positive one is a higher binding energy. Its initial-state part is the change in the depth of the shell's Kohn–Sham level without a hole, and its final-state part is the rest, which is negative where the hole is better screened. Satellites, multiplets and vibrations are left out.", "method": "Plane-wave PAW DFT in VASP 6.6.1, in r²SCAN, HSE06 and PBEsol, all on that one structure, with a cutoff of 450 eV, real-space projectors, Gaussian smearing of 0.05 eV, the Γ point, and the Coulomb kernel cut off across the vacuum. The PAW files are Al_GW, O, Cl_GW and H. Each energy is the difference of two self-consistent total energies, with and without the hole (ΔSCF). The hole is spherical and has no spin, and the rest of the core is frozen. The runs have no spin. The electron leaves the slab. Our own classical correction turns the thin slab, with a hole in every cell, into a thick solid with one hole. It treats the hole as a charge in a layered dielectric (after Komsa and Pasquarello, Phys. Rev. Lett. 110, 095505, 2013), whose permittivity is the slab's own answer to a field in r²SCAN. With a hole the bands' fillings are held, with few or no empty bands, so VASP's warnings of too few bands and of their order are expected. The energy is minimised until a step gains under 3 meV, or for at most 16 steps (twice, if those still gain over 30), in PBEsol from the ground state's orbitals, and then in each other functional from the last one's. That aims at the state which grows out of the ground state, though where the hole pulls an empty level down, electrons can drift into it. Charges are Bader's, from critic2, and count the hole's own. They're only a rough guide to a shift, since a hole makes its atom's basin swell, and the border between two atoms of one element moves easily. So a species' gain of Bader electrons overstates what the hole draws from the slab, most of all where its atom is bonded to the surface. A bond here is a distance within about 0.4 Å of the sum of two covalent radii.", "scale": "The calculation gives only differences, so each functional is made to match one measured line of each element, which no shift depends on: Cl 2p3/2 at 207.39 eV in HCl gas (as given by Beach, 1985); Al 2p3/2 at 72.7 eV from the Fermi level in aluminium (as given by Preobrajenski et al., 2021), with HSE06 made to match r²SCAN on AlCl3 gas instead; O 1s at 539.9 eV in H2O gas (as given by Ozaki et al., 2016). ", "known_errors": "Our lab check was on OH, water and small molecules on oxides, half of them on TiO₂. r²SCAN missed 14 measured shifts between two lines of one element in one sample by 0.30 eV on average, or 11% of their mean size (HSE06 by 0.31 eV and PBEsol by 0.29 eV), and by 1.1 at most, and had the right sign in 14 of the 14 of 0.2 eV or more. It missed 4 distances between lines of unlike elements by 0.34 eV on average, or 0.16% (HSE06 by 0.26 eV and PBEsol by 0.53 eV), and by 0.5 at most. That met our own marks. It had no case like this one, with such a species on this sort of substrate, so these values' errors may be larger. The scale of Al is set in a metallic crystal, and carries over to other materials less well. On such scales r²SCAN's binding energies of gases were off from measurements by -0.1 to +0.1 eV for Sn, -1.2 to -0.3 eV for Ti, -1.1 to -0.3 eV for Cr, +0.3 to +0.4 eV for Fe and +0.2 to +0.9 eV for Co (at most 0.3%), and no other element was tested. A distance between such a line and another element's has that error too, and shifts between like compounds should be surer. On the molecules by which we chose the PAW files, r²SCAN's shifts differed on average from those of all-electron PySCF, whose whole core relaxes, by 0.09 eV for Cl (3%; 7 molecules; 0.03 eV in the final-state part alone), 0.15 eV for Al (6%; 6 molecules; 0.09 eV in the final-state part alone) and 0.03 eV for O (2%; 8 molecules; 0.05 eV in the final-state part alone). In tests on a few insulators and semiconductors, a line moved by 0.03 eV on average and 0.16 at most with the holes twice as far apart, at the same coverage (21 holes, in PBEsol); by 0.03 eV on average and 0.10 at most with a thicker slab (9 holes, in PBEsol); by 0.01 eV on average and 0.08 at most with a finer k-mesh (15 holes, in PBEsol); by 0.03 eV on average and 0.13 at most with a cutoff of 600 eV and exact projectors (9 holes, in r²SCAN). Between our thin slabs of one compound, the distance of the substrate's own lines from each other varies by up to about 0.4 eV (0.7 in SrTiO₃). No shift of a surface species from a free molecule was checked against measurements, and such a one also has the error of the face's vacuum level. The lines are for this coverage, and include the field of the species in the other cells. In three PBEsol tests outside metals, a quarter of the coverage moved a line by 0.14 to 0.37 eV, or 14 to 27% of the species' change to the vacuum level. A line also depends on its structure: bonds 0.02 Å shorter moved one molecule's Hf 4f by 0.22 eV.", "substrate": {"about": "Its own lines are of a hole on one atom near the clean slab's middle, which is only 3 Å under its outermost atoms, moved by their initial-state shifts to the mean of that element's atoms there.", "binding_energy_eV": {"Al 2p3/2": {"r²SCAN": 78.69, "HSE06": 78.57, "PBEsol": 78.47}, "O 1s": {"r²SCAN": 535.34, "HSE06": 535.24, "PBEsol": 535.46}}, "electronic_permittivity_in_the_slab's_middle_in_r²SCAN": 3.2, "change_of_the_vacuum_level_from_the_clean_face's_in_r²SCAN_eV": 0.67}, "lines": [{"line": "Cl 2p3/2", "atom": "Cl1", "which_is": "Cl, bonded to Al of the surface", "atoms_like_it_with_itself": 1, "bond_lengths_ang": {"surface Al": [2.12]}, "height_over_the_clean_face's_outermost_heavy_atom_ang": 2.7, "binding_energy_eV": {"r²SCAN": 203.65, "HSE06": 203.62, "PBEsol": 203.7}, "shifts": [{"from": "free HCl's Cl bonded to H", "eV": {"r²SCAN": -3.74, "HSE06": -3.77, "PBEsol": -3.69}, "initial-state_part_in_r²SCAN_eV": -2.0, "final-state_part_in_r²SCAN_eV": -1.74}], "in_r²SCAN": {"bader_charge_without_and_with_the_hole_e": [-0.83, 0.04], "species'_gain_of_bader_electrons_with_the_hole": 0.13, "correction_for_the_hole's_images_already_included_eV": 2.54}}, {"line": "Al 2p3/2", "atom": "Al2", "which_is": "surface Al bonded to 3 O, and to Cl of the species", "atoms_like_it_with_itself": 1, "bond_lengths_ang": {"O": [1.72, 1.72, 1.87], "species Cl": [2.12]}, "height_over_the_clean_face's_outermost_heavy_atom_ang": 0.6, "binding_energy_eV": {"r²SCAN": 78.7, "HSE06": 78.63, "PBEsol": 78.57}, "shifts": [{"from": "the substrate's own line", "eV": {"r²SCAN": 0.01, "HSE06": 0.06, "PBEsol": 0.09}, "initial-state_part_in_r²SCAN_eV": -0.37, "final-state_part_in_r²SCAN_eV": 0.38}], "in_r²SCAN": {"bader_charge_without_and_with_the_hole_e": [2.47, 2.88], "correction_for_the_hole's_images_already_included_eV": 2.29}}, {"line": "O 1s", "atom": "O3", "which_is": "surface O bonded to H and 3 Al", "atoms_like_it_with_itself": 1, "bond_lengths_ang": {"H": [0.97], "Al": [1.87, 1.9, 2.08]}, "height_over_the_clean_face's_outermost_heavy_atom_ang": -0.1, "binding_energy_eV": {"r²SCAN": 537.96, "HSE06": 537.88, "PBEsol": 537.95}, "shifts": [{"from": "the substrate's own line", "eV": {"r²SCAN": 2.63, "HSE06": 2.65, "PBEsol": 2.49}, "initial-state_part_in_r²SCAN_eV": 1.84, "final-state_part_in_r²SCAN_eV": 0.79}], "in_r²SCAN": {"bader_charge_without_and_with_the_hole_e": [-1.52, -0.95], "correction_for_the_hole's_images_already_included_eV": 2.2}}], "agreement_of_the_functionals": {"shifts_whose_sign_they_agree_on": 2, "shifts_whose_sign_they_disagree_on": 0, "other_shifts_within_0.1_eV_of_zero_in_one_or_more": 1, "their_mean_span": "0.11 eV, or 5% of the shifts' mean size"}, "clean_face's_top_atoms'_binding_energies_in_r²SCAN_eV": ["Al bonded to 3 O, 0.0 Å deep: 79.04", "O bonded to 3 Al, 0.1 Å deep: 535.48", "Al bonded to 6 O, 1.0 Å deep: 78.19", "Al bonded to 6 O, 1.3 Å deep: 78.65"], "structure": {"about": "In Å, with z along the outward normal. The atoms with lines are numbered, and the rest of the species and the slab's nearest atoms follow.", "cell_ang": [[12.576, 0.0, 0.0], [-6.288, 10.891, 0.0], [0.0, 0.0, 20.0]], "atoms": ["Cl1 0.00 0.00 0.00", "Al2 -0.22 0.13 -2.11", "O3 1.45 -0.49 -2.71", "H 1.87 -0.92 -1.95", "O -0.34 1.69 -2.83", "O -1.33 -0.96 -2.84", "Al 2.63 0.62 -3.69", "Al 1.71 -2.06 -4.05", "O 0.58 -2.93 -2.82", "O 3.10 -2.52 -2.83", "O 2.91 -0.88 -4.92", "O 1.25 1.04 -4.93", "O 2.23 2.11 -2.79", "O 4.11 0.16 -2.81", "O 0.17 -1.57 -4.97", "O -2.98 1.04 -2.79", "Al -1.85 2.13 -3.67", "Al -0.96 -2.49 -3.66", "Al -2.73 -0.44 -3.94", "Al 4.46 -1.49 -2.92", "O -1.60 0.70 -4.98", "Al 0.81 2.64 -3.92", "Al -0.08 0.07 -5.80"]}, "run_times": ["the ground state of a slab in VASP, in PBEsol and then r²SCAN and then HSE06, with its answer to a field (142 atoms): 1,027 s on 16 vCPUs (Intel Xeon).", "a core hole of a slab in VASP, in PBEsol and then r²SCAN and then HSE06, 3 runs (142 atoms): 870 to 1,179 s each on 16 vCPUs (AMD EPYC, Intel Xeon)."]}